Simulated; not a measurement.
{"formula": "La6PdGa2", "space_group": "P-62m", "property": "electric field gradients and quadrupole couplings", "method": {"name": "r²SCAN", "program": "our DFT code", "known_error": "In our tests on 74 crystals, 83 quadrupole couplings of various elements lay typically 10% from the measured ones, and within 25% four times in five, though small ones can be far off."}, "notes": ["The gradients are for atoms at rest. Vzz is the tensor's principal value of largest size. A coupling is the size of eQVzz/h, for the isotope's tabulated quadrupole moment Q (Stone, IAEA, INDC(NDS)-0833, 2021). A site's number counts its element's sites in the structure's order.", "The gradient at Pd is what is left of large parts that cancel. In our repeats of gradients over 0.3 × 10²¹ V/m² that passed our other checks, our DFT code's and VASP's sizes differed by over a quarter at 3 of 36 sites of Pd and 12 of 55 of Pt."], "caution": "Some of these results are doubtful; see the notes after them.", "values": {"sites": {"La1": {"Vzz_1e21_V_per_m2": 17.7, "asymmetry": 0.46, "isotope": "139La", "quadrupole_coupling_size_MHz": 88.4, "highest_NQR_line_MHz": 18.5}, "La2": {"Vzz_1e21_V_per_m2": 4.28, "asymmetry": 0.46, "isotope": "139La", "quadrupole_coupling_size_MHz": 21.3, "highest_NQR_line_MHz": 4.47}, "Pd": {"Vzz_1e21_V_per_m2": 1.4, "asymmetry": 0.0, "isotope": "105Pd", "quadrupole_coupling_size_MHz": 22.3, "highest_NQR_line_MHz": 6.68}, "Ga": {"Vzz_1e21_V_per_m2": -0.11, "asymmetry": 0.0, "Vzz_axis": "along c", "isotope": "69Ga", "quadrupole_coupling_size_MHz": 0.456, "highest_NQR_line_MHz": 0.228}}}, "structure": {"cell": {"a": 8.165, "c": 4.636}, "sites": [["La", "3f", 0.4294, 0, 0], ["La", "3g", 0.7496, 0, 0.5], ["Pd", "1a", 0, 0, 0], ["Ga", "2d", "1/3", "2/3", 0.5]], "relaxed_in": "r²SCAN", "starting_structure": "a calculated one from the Alexandria database"}, "ground_state": {"method": "r²SCAN", "program": "our DFT code", "energy_above_hull_meV_per_atom": 25, "magnetic_order": "none"}, "notes_on_the_results": {"notes": ["By Löwdin's projections, Ga's p orbital along the axis of Vzz holds 0.83 electrons, and the two across it 0.79 each on average. These counts move charge from anions to cations, so they compare only between sites with like neighbours, and to about 0.03 electron. In our tests an imbalance of under 0.2 electron followed the gradient poorly.", "At La1, La2 and Pd, a coarser mesh of k-points may change the gradient by up to a quarter, or by 0.04 × 10²¹ V/m² where it is small."]}, "run_times": {"this_property": ["Our DFT code, r²SCAN single point with electric field gradients (9 atoms, 1,800 k-points): 27 s on 16 vCPUs (AMD EPYC).", "Our DFT code, r²SCAN single point with electric field gradients (9 atoms, 896 k-points): 56 s on 4 vCPUs (AMD EPYC).", "Our DFT code, r²SCAN single point (9 atoms, 396 k-points): 33 s on 4 vCPUs (AMD EPYC).", "Together these used 13 vCPU-minutes."]}}